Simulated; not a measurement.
{"formula": "CsSH", "space_group": "I4/m", "property": "electric field gradients and quadrupole couplings", "method": {"name": "r²SCAN+rVV10", "program": "our DFT code", "known_error": "In our tests on 74 crystals, 83 quadrupole couplings of various elements lay typically 10% from the measured ones, and within 25% four times in five, though small ones can be far off."}, "notes": ["The gradients are for atoms at rest. Vzz is the tensor's principal value of largest size. A coupling is the size of eQVzz/h, for the isotope's tabulated quadrupole moment Q (Stone, IAEA, INDC(NDS)-0833, 2021). A site's number counts its element's sites in the structure's order.", "Our tests had no ²H.", "The remaining notes are on the crystal's structure and ground state.", "The gap in r²SCAN+rVV10 is typically 20 to 30% too narrow, by our tests."], "caution": "The crystal's structure or ground state is in some doubt; see the notes after the results.", "values": {"sites": {"Cs1": {"Vzz_1e21_V_per_m2": -2.16, "asymmetry": 0.0, "isotope": "133Cs", "quadrupole_coupling_size_MHz": 0.179, "highest_NQR_line_MHz": 0.038}, "Cs2": {"Vzz_1e21_V_per_m2": -1.53, "asymmetry": 0.0, "isotope": "133Cs", "quadrupole_coupling_size_MHz": 0.127, "highest_NQR_line_MHz": 0.027}, "H": {"Vzz_1e21_V_per_m2": 2.0, "asymmetry": 0.01, "isotope": "2H", "quadrupole_coupling_size_MHz": 0.138, "highest_NQR_line_MHz": 0.104}, "S": {"Vzz_1e21_V_per_m2": 17.4, "asymmetry": 0.06, "Vzz_axis": "at right angles to c (towards a neighbouring H)", "isotope": "33S", "quadrupole_coupling_size_MHz": 29.3, "highest_NQR_line_MHz": 14.6}}}, "structure": {"cell": {"a": 8.164, "c": 9.072}, "sites": [["Cs", "4d", 0, 0.5, 0.25], ["Cs", "4e", 0, 0, 0.2317], ["H", "8h", 0.2592, 0.418, 0], ["S", "8h", 0.2519, 0.7415, 0]], "relaxed_in": "r²SCAN+rVV10", "starting_structure": "a calculated one from the Materials Project"}, "ground_state": {"method": "r²SCAN+rVV10", "program": "our DFT code", "energy_above_hull_meV_per_atom": 0, "magnetic_order": "none"}, "notes_on_the_results": {"notes": ["Among the atoms of S, Vzz lies along 2 different directions.", "By Löwdin's projections, S's p orbital along the axis of Vzz holds 1.20 electrons, and the two across it 1.73 each on average. These counts move charge from anions to cations, so they compare only between sites with like neighbours, and to about 0.03 electron. In our tests such counts followed large changes of a gradient, but not always those of about 10%.", "The remaining notes are on the crystal's structure and ground state.", "Only estimates put some other structures of this formula higher, so one may still be lower. They rest partly on a stored DFT result in VASP's r²SCAN, shifted by a fit to the scale of our DFT code's r²SCAN+rVV10, and partly on a structure that a learned potential relaxed, and DFT didn't."]}, "run_times": {"this_property": ["Our DFT code, r²SCAN+rVV10 single point with electric field gradients (12 atoms, 5×5×5 k-mesh): 20 s on 4 vCPUs (Intel Xeon).", "Our DFT code, r²SCAN+rVV10 single point (12 atoms, 5×5×5 k-mesh): 16 s on 4 vCPUs (AMD EPYC).", "Together these used 2.4 vCPU-minutes."]}}